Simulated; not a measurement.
{"formula": "Sr2NiUO6", "space_group": "P2_1/c", "property": "electric field gradients and quadrupole couplings", "method": {"name": "r²SCAN+U (U = 2.4 eV on Ni and 1 eV on uranium)", "program": "our DFT code", "known_error": "In our tests on 74 crystals, none a known magnet or with a U, 83 quadrupole couplings lay typically 10% from the measured ones, but small ones can be far off, and in four salts with nearly degenerate d orbitals Fe's Mössbauer splittings were mostly 1.6 to 3 times too large."}, "notes": ["The gradients are for atoms at rest. Vzz is the tensor's principal value of largest size. A coupling is the size of eQVzz/h, for the isotope's tabulated quadrupole moment Q (Stone, IAEA, INDC(NDS)-0833, 2021). A site's number counts its element's sites in the structure's order.", "Spin–orbit coupling is left out, which can move the gradients at and beside U. In our tests it moved some heavy elements' by next to nothing, and Bi's in Bi₂Se₃ by over half.", "The gradient at Ni is less sure than the known error says. In our repeats of gradients over 0.3 × 10²¹ V/m² that passed our other checks, our DFT code's and VASP's sizes differed by over a quarter at 17 of 48 sites of Ni and 12 of 44 of Ir, against 4% of all others.", "The gradients are those of the magnetic state, whose order, uneven filling of the orbitals or slight distortion can give a site a gradient or an asymmetry that the structure's symmetry forbids. Where it makes a site's atoms differ, the largest is given. An NQR line leaves out the hyperfine field of that order, which would split it.", "The remaining notes are on the crystal's structure and ground state.", "In our tests on oxides of divalent Mn or Ni, the gap in r²SCAN with a U was mostly too narrow, by up to 1.8 eV.", "With spin–orbit coupling a gap in r²SCAN+U is usually too narrow, so it needn't be nearer the real one than the gap without.", "r²SCAN+U can choose the wrong magnetic order, or give one to a crystal that really has none."], "caution": "Some of these results are doubtful; see the notes after them.", "values": {"sites": {"Sr": {"Vzz_1e21_V_per_m2": -4.31, "asymmetry": 0.6, "isotope": "87Sr", "quadrupole_coupling_size_MHz": 31.8, "highest_NQR_line_MHz": 5.14}, "Ni": {"Vzz_1e21_V_per_m2": -0.154, "asymmetry": 0.96, "isotope": "61Ni", "quadrupole_coupling_size_MHz": 0.605, "highest_NQR_line_MHz": 0.346}, "U": {"Vzz_1e21_V_per_m2": null}, "O1": {"Vzz_1e21_V_per_m2": 2.61, "asymmetry": 0.41, "Vzz_axis": "towards a neighbouring Ni", "isotope": "17O", "quadrupole_coupling_size_MHz": 1.62, "highest_NQR_line_MHz": 0.47}, "O2": {"Vzz_1e21_V_per_m2": 2.66, "asymmetry": 0.37, "Vzz_axis": "towards a neighbouring Ni", "isotope": "17O", "quadrupole_coupling_size_MHz": 1.65, "highest_NQR_line_MHz": 0.481}, "O3": {"Vzz_1e21_V_per_m2": 2.71, "asymmetry": 0.23, "Vzz_axis": "towards a neighbouring Ni", "isotope": "17O", "quadrupole_coupling_size_MHz": 1.68, "highest_NQR_line_MHz": 0.499}}}, "structure": {"cell": {"a": 5.776, "b": 5.791, "c": 9.968, "beta": 125.13}, "sites": [["Sr", "4e", 0.2412, 0.0319, 0.7482], ["Ni", "2a", 0, 0, 0], ["U", "2d", 0.5, 0, 0.5], ["O", "4e", 0.1795, 0.2144, 0.4638], ["O", "4e", 0.2472, 0.7165, 0.4616], ["O", "4e", 0.322, 0.0157, 0.2504]], "relaxed_in": "r²SCAN+U (U = 2.4 eV on Ni and 1 eV on uranium)", "starting_structure": "a calculated one from the Materials Project"}, "ground_state": {"method": "r²SCAN+U", "program": "our DFT code", "energy_above_hull_meV_per_atom": 23, "magnetic_order": "antiferromagnetic"}, "notes_on_the_results": {"notes": ["In 10²¹ V/m², Vzz comes out as −5.46 (asymmetry 0.96) at U. That isn't given as a value, since the f shell may be partly filled, and this calculation can't be relied on for which of its orbitals are filled.", "By Löwdin's projections, O1's p orbital along the axis of Vzz holds 1.58 electrons, and the two across it 1.65 each on average; O2's p orbital along the axis of Vzz holds 1.58 electrons, and the two across it 1.65 each on average; O3's p orbital along the axis of Vzz holds 1.58 electrons, and the two across it 1.65 each on average. These counts move charge from anions to cations, so they compare only between sites with like neighbours, and to about 0.03 electron. In our tests an imbalance of under 0.2 electron followed the gradient poorly.", "Where the asymmetry is near 1, Vzz's sign and axis say little."]}, "run_times": {"this_property": ["Our DFT code, r²SCAN+U single point with electric field gradients (20 atoms, 150 k-points, spin-polarised): 52 s on 16 vCPUs (AMD EPYC).", "Our DFT code, r²SCAN+U single point (20 atoms, 150 k-points, spin-polarised): 78 s on 16 vCPUs (AMD EPYC).", "Together these used 35 vCPU-minutes."]}}